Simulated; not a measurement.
{"formula": "In3GaN4", "space_group": "Cm", "property": "lattice thermal conductivity", "of": {"temperature_K": 300}, "method": {"name": "the phonons' Boltzmann equation with three-phonon, four-phonon and isotope scattering, and wave-like tunnelling between branches, on forces from r²SCAN", "program": "The DFT code, phono3py 4.13 and FourPhonon 1.3, with our own scripts for the force constants", "known_error": "In our test of r²SCAN near 300 K on 44 crystals that are bonded in three dimensions, it lay typically 13% above single crystals' measured values and 50% above polycrystals', and one in ten was off by a factor of 2."}, "notes": ["The conductivity is the ordered model's. Scattering by disorder is left out, so the disordered alloy's may be several times lower, above all where it mixes unlike masses.", "The conductivity is a mean over directions, for the perfect lattice as it is at 0 K, whether or not that survives to this temperature.", "The force constants were fitted to the forces in 178 randomly displaced supercells, with Born charges found by perturbation theory with r²SCAN.", "The strongest bonds set the cubic forces' share, which says little of a loosely held atom.", "The carriers' medians are weighted by the heat that each mode carries, and that of the free path needn't be the product of the other two. These medians follow whichever modes still carry the heat, so more scattering can raise them.", "Branches are counted from the lowest at each wavevector.", "The phonons' mesh has 1,350 wavevectors, and a listed mode's share of the heat is that of all its equivalent wavevectors together. The modes nearest Γ also stand for the longer waves that the mesh misses, so their shares, and those of the lowest frequencies, depend on the mesh.", "The grains' walls are taken to scatter every phonon.", "Wavevectors q are in the reciprocal axes of the conventional cell."], "caution": "The crystal's structure or ground state is in some doubt; see the notes after the results.", "structure": {"cell": {"a": 12.681, "b": 3.449, "c": 5.992, "beta": 117.93}, "sites": [["In", "2a", 0, 0, 0], ["In", "2a", 0.2441, 0, 0.9068], ["In", "2a", 0.4888, 0, 0.4893], ["Ga", "2a", 0.7457, 0, 0.4176], ["N", "2a", 0.1947, 0, 0.2137], ["N", "2a", 0.4337, 0, 0.0975], ["N", "2a", 0.6827, 0, 0.6624], ["N", "2a", 0.9213, 0, 0.5933]], "relaxed_in": "r²SCAN", "starting_structure": "an ordered model of a disordered alloy, made by putting other elements into a structure from the Materials Project or the Crystallography Open Database and relaxing it with the learned potential PET-OMat"}, "values": {"conductivity_W_per_m_K": 57, "conductivity_by_axis_W_per_m_K": {"a": 54, "b": 63, "c": 56}, "principal_conductivities_W_per_m_K": [52, 56, 63], "isotopically_pure_conductivity_W_per_m_K": 58, "conductivity_in_100_nm_grains_W_per_m_K": 20, "lattice_thermal_diffusivity_mm2_per_s": 26, "isochoric_heat_capacity_MJ_per_m3_K": 2.19, "heat_carriers": {"median_free_path_nm": 240, "median_speed_km_per_s": 2.7, "median_lifetime_ps": 84, "percent_of_heat_capacity_that_carries_half_the_heat": 1.8}, "frequency_below_which_heat_is_carried_cm-1": {"50%": 74, "90%": 155}, "percent_of_heat_by_frequency_cm-1": {"0 to 20": 3, "20 to 40": 16, "40 to 60": 20, "60 to 80": 17, "80 to 100": 14, "100 to 120": 9, "120 to 140": 7, "140 to 160": 7, "160 to 180": 4, "over 180": 4}, "percent_of_heat_by_branch": {"1": 22, "2": 24, "3": 24, "4": 5, "5": 4, "6": 5, "7 to 24": 16}, "modes_that_carry_the_most_heat": [{"branch": 3, "at": "q = (0, 0, 1/9)", "equivalent_wavevectors": 2, "frequency_cm-1": 42, "speed_km_per_s": 5.9, "lifetime_ps": 310, "percent_of_heat": 1.9}, {"branch": 3, "at": "q = (1/5, 0, 0)", "equivalent_wavevectors": 2, "frequency_cm-1": 38, "speed_km_per_s": 6.3, "lifetime_ps": 290, "percent_of_heat": 1.8}, {"branch": 3, "at": "q = (1/5, 1/15, 0)", "equivalent_wavevectors": 4, "frequency_cm-1": 51, "speed_km_per_s": 5.7, "lifetime_ps": 190, "percent_of_heat": 1.8}, {"branch": 3, "at": "q = (1/5, 1/15, −1/9)", "equivalent_wavevectors": 4, "frequency_cm-1": 55, "speed_km_per_s": 5.7, "lifetime_ps": 180, "percent_of_heat": 1.8}, {"branch": 3, "at": "q = (1/5, 0, −1/9)", "equivalent_wavevectors": 2, "frequency_cm-1": 40, "speed_km_per_s": 5.8, "lifetime_ps": 290, "percent_of_heat": 1.7}, {"branch": 3, "at": "q = (0, 1/15, 0)", "equivalent_wavevectors": 2, "frequency_cm-1": 38, "speed_km_per_s": 5.8, "lifetime_ps": 250, "percent_of_heat": 1.6}, {"branch": 3, "at": "q = (0, 1/15, 1/9)", "equivalent_wavevectors": 4, "frequency_cm-1": 56, "speed_km_per_s": 5.7, "lifetime_ps": 140, "percent_of_heat": 1.4}, {"branch": 1, "at": "q = (0, 1/15, 0)", "equivalent_wavevectors": 2, "frequency_cm-1": 19, "speed_km_per_s": 3.0, "lifetime_ps": 580, "percent_of_heat": 0.9}], "heat_capacity_weighted_anharmonic_linewidth_percent_of_frequency": 0.32, "cubic_forces_at_classical_thermal_displacements_percent_of_harmonic": 17, "four_phonon_percent_of_heat_carrying_phonons_scattering": 6, "tunnelling_percent_of_conductivity": 0}, "ground_state": {"method": "r²SCAN", "program": "dft", "energy_above_hull_meV_per_atom": 47, "magnetic_order": "none"}, "notes_on_the_results": {"notes": ["The direction of the lowest principal value lies 11° from the normal to b and c.", "The conductivity would be 7% higher without four-phonon scattering, and 2% lower in the relaxation-time approximation.", "Our own correction for the longest sound waves, which phono3py's mesh samples poorly, gives 10% of the conductivity.", "A separate calculation of its harmonic spectrum, by frozen waves, found no imaginary mode at its own wavevectors.", "The remaining notes are on the crystal's structure and ground state.", "Another structure of this formula, one from the Materials Project in space group P6_3mc, lies 26 meV per atom below the crystal.", "In r²SCAN, a gap as narrow as this crystal's is often half the real one, or less."]}, "run_times": {"this_property": ["Drawing of randomly displaced supercells: 2 s on 4 vCPUs (Intel Xeon).", "r²SCAN single point, 182 runs: from 6 s (24 atoms, 63 k-points) to 28 s (40 atoms, 72 k-points) on 16 vCPUs (AMD EPYC), summing to 39 min.", "r²SCAN DFPT permittivity and Born charges with their ground state (8 atoms, 384 k-points, 384-point k-mesh for the density and further k-points of its own for the field's response): 45 s on 16 vCPUs (AMD EPYC).", "phono3py and FourPhonon, phonon Boltzmann transport with three-phonon scattering and randomly sampled four-phonon processes, after a fit of force constants to given forces (8 atoms, 1,350 three-phonon q-points): 6.0 min on 16 vCPUs (Intel Xeon).", "Together these used 12 vCPU-hours."]}}